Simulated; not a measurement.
{"formula": "Rb6MnCl8", "space_group": "Fm-3m", "property": "band gap", "method": {"name": "HSE06, without phonons or spin–orbit coupling", "program": "dft"}, "notes": ["The least direct gap is taken within one spin.", "Excitations within a partly filled d shell can absorb light far below this gap.", "The remaining notes are on the crystal's structure and ground state.", "r²SCAN+U+rVV10 can choose the wrong magnetic order, or give one to a crystal that really has none."], "caution": "The crystal's structure or ground state is in some doubt; see the notes after the results.", "structure": {"cell": {"a": 12.853}, "sites": [["Rb", "24d", 0, 0.25, 0.25], ["Mn", "4a", 0, 0, 0], ["Cl", "8c", 0.25, 0.25, 0.25], ["Cl", "24e", 0.2021, 0, 0]], "relaxed_in": "r²SCAN+U+rVV10 (U = 1.7 eV on Mn)", "starting_structure": "a guess, made by putting other elements into another crystal's structure, and relaxing or resizing it with learned potentials"}, "values": {"band_gap_eV": 4.89, "gap_type": "indirect, but nearly direct", "valence_top_at": "X", "conduction_bottom_at": "Γ", "least_direct_gap_eV": 4.91, "least_direct_gap_at": "Γ", "sizes_of_the_largest_moments_within_atomic_spheres_μB": {"Mn": 4.55}}, "ground_state": {"method": "r²SCAN+U+rVV10", "program": "dft", "energy_above_hull_meV_per_atom": 36, "band_gap_eV": 4.08, "magnetic_order": "ferromagnetic", "kind_of_order_is_decided_in_this_method": false}, "notes_on_the_results": {"notes": ["Both edges belong to the majority spin.", "The remaining notes are on the crystal's structure and ground state.", "The magnetic order is undecided, since the lowest states are too close to rank with confidence. The spins lie 9.1 Å or more apart and hardly couple, so they would be paramagnetic at all but the lowest temperatures.", "The gap depends on the order: in r²SCAN+U+rVV10 and on the same k-points, another state, with opposed spins and no net moment, has a gap that is 0.10 eV wider."], "on_the_method": {"known_error": "We have no test on such salts of divalent manganese, and in our tests on ten ionic halides without moments, to which it gave 4 to 6 eV, HSE06 was 1.1 to 2.6 eV narrower than the measured band gap."}}, "run_times": {"this_property": ["HSE06 single point with band energies (15 atoms, 2×2×2 k-mesh, bands at 1 k-point, spin-polarised): 27 s on 16 vCPUs (Intel Xeon)."]}}